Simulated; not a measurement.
{"formula": "BaAu2F12", "space_group": "P-43m", "property": "Bader charges", "method": {"name": "r²SCAN, with Bader's analysis of the density", "program": "our DFT code", "known_error": "In our tests on over 100 crystals, our DFT code's and VASP's mean charges of an element differed by 0.01 e in the median, and by about 0.3 e at most, in perchlorates, where our DFT code's match a calculation with all the electrons."}, "notes": ["Sites are numbered by element in the order of the structure's list, and are given only where an element's atoms differ by 0.05 e or more.", "A Bader charge is not an oxidation state: in a salt it's usually smaller, and in an alloy it also counts how the atoms share the space.", "Our own script averages the atoms' charges, and gives any maximum of the density on a bond between two like atoms of a non-metal or metalloid to those atoms.", "The values leave out spin–orbit coupling.", "The remaining notes are on the crystal's structure and ground state.", "A real form can lie above another if it is made at high pressure or temperature. DFT can also misrank two forms, as r²SCAN puts rutile above anatase, and hcp Co above bcc.", "In our tests on compounds of Rh, Ir, Pd, Pt or Au with oxygen or a halogen, the gap in r²SCAN was typically 30 to 50% narrower than HSE06's, which may itself be too wide.", "With spin–orbit coupling a gap in r²SCAN is usually too narrow, so it needn't be nearer the real one than the gap without."], "caution": "The crystal's structure or ground state is in some doubt; see the notes after the results.", "values": {"mean_charges_e": {"Ba": 1.82, "Au": 2.21, "F": -0.52}, "charges_of_unlike_sites_e": {"F1": -0.6, "F2": -0.6, "F3": -0.44, "F4": -0.44}, "mean_basin_volumes_Å3": {"Ba": 27.2, "Au": 11.5, "F": 15.8}}, "structure": {"cell": {"a": 10.267}, "sites": [["Ba", "1a", 0, 0, 0], ["Ba", "3d", 0.5, 0, 0], ["Au", "4e", 0.2141, 0.2141, 0.2141], ["Au", "4e", 0.7164, 0.7164, 0.7164], ["F", "12i", 0.0858, 0.0858, 0.2654], ["F", "12i", 0.1578, 0.1578, 0.6496], ["F", "12i", 0.3356, 0.3356, 0.1507], ["F", "12i", 0.4049, 0.4049, 0.7804]], "relaxed_in": "r²SCAN", "starting_structure": "a measured one from the Crystallography Open Database"}, "ground_state": {"method": "r²SCAN", "program": "our DFT code", "energy_above_hull_meV_per_atom": 39, "magnetic_order": "none"}, "notes_on_the_results": {"notes": ["The basins leave out 11% of the cell, where the density is under 0.001 electrons per bohr³.", "The remaining notes are on the crystal's structure and ground state.", "The crystal's relaxation moved far from the starting structure.", "Its volume ends 12% larger than in the measured structure from which it began, which is beyond the usual error.", "The crystal lies 39 meV per atom above another structure of this formula, one built by analogy with a form of BaSb₂F₁₂, in space group P1.", "The ground state's band edges weren't searched for again with spin–orbit coupling, so its gap with that may be too wide."]}, "run_times": {"this_property": ["Our DFT code, r²SCAN single point with Bader charges (60 atoms, 54 k-points): 47 s on 16 vCPUs (AMD EPYC)."]}}